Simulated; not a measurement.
{"formula": "KSnO(PO4)", "space_group": "Pna2_1", "property": "point defect", "of": {"defect": "O vacancy", "site": ["O", "4a", 0.2357, 0.5352, 0.6781]}, "method": {"name": "HSE06 supercell at one k-point, with the atoms held where r²SCAN left them after a search in PBEsol, and corrected for its size", "program": "VASP 6.6.1, with our DFT code for the band gap and the permittivities, and pydefect 0.10.1 for the correction", "known_error": "Seven anion vacancies' levels were 0.5 eV from measured ones on average."}, "notes": ["The remaining notes are on the crystal's structure and ground state.", "The gap in r²SCAN is typically 20 to 30% too narrow, by our tests."], "caution": "Some of these results are doubtful; see the notes after them.", "values": {"host_band_gap_eV": 5.18, "stable_charges": [2, 0, -1, -2], "transition_levels": [{"charges": "+2/0", "above_valence_band_eV": 2.41, "below_conduction_band_eV": 2.77}, {"charges": "0/-1", "above_valence_band_eV": 4.58, "below_conduction_band_eV": 0.6}, {"charges": "-1/-2", "above_valence_band_eV": 4.69, "below_conduction_band_eV": 0.5}]}, "structure": {"cell": {"a": 13.192, "b": 6.553, "c": 10.789}, "sites": [["K", "4a", 0.1099, 0.1955, 0], ["K", "4a", 0.1271, 0.7757, 0.2575], ["Sn", "4a", 0.1271, 0.4978, 0.5536], ["Sn", "4a", 0.2482, 0.7548, 0.8029], ["P", "4a", 0.0009, 0.6575, 0.8035], ["P", "4a", 0.1762, 0.0012, 0.5508], ["O", "4a", 0.0133, 0.4884, 0.4151], ["O", "4a", 0.0135, 0.5212, 0.6868], ["O", "4a", 0.0923, 0.206, 0.2823], ["O", "4a", 0.0924, 0.7971, 0.8254], ["O", "4a", 0.1059, 0.8164, 0.529], ["O", "4a", 0.1073, 0.1859, 0.5739], ["O", "4a", 0.2282, 0.4847, 0.4168], ["O", "4a", 0.2357, 0.5352, 0.6781], ["O", "4a", 0.245, 0.0276, 0.4364], ["O", "4a", 0.2495, 0.9685, 0.6598]], "relaxed_in": "r²SCAN", "starting_structure": "a calculated one from the Materials Project"}, "ground_state": {"method": "r²SCAN", "program": "our DFT code", "energy_above_hull_meV_per_atom": 0, "magnetic_order": "none"}, "notes_on_the_results": {"notes": ["Charges from +2 to −2 were calculated, in a supercell of 128 atoms whose images lie 12.6 Å apart. There, at one mean-value k-point, away from Γ, VASP relaxed 15 defect structures with PBEsol, and then, with r²SCAN, the best at each charge that the defect held. A relaxation stops, often at its first step in the second functional, once it is predicted to gain under 4 meV more in the first or 8 meV in the second, and that gain is counted. One that runs out of steps may have up to 50 meV left. The size correction (after Kumagai and Oba) uses a static permittivity of 6.8 to 8.5 by axis. Of three sites it is on the one that is lowest at a charge of +2, by 0.07 and 0.58 eV in PBEsol. Its other charges were started only there, and on another site its levels may differ. Of the ten sites that O has, only three were calculated.", "VASP then ran HSE06 on five of the defect's structures and on the perfect cell, with the atoms held. Those are the states that were stable in r²SCAN or might become so, and the hybrid hasn't tested any other charge. The valence-band top is the perfect cell's highest level, moved by r²SCAN's step from its k-point to the true top, and the gap of 5.2 eV is HSE06's by our DFT code. These values leave out spin–orbit coupling, which hardly changes the ground state's gap.", "As the Fermi level rises through the gap, the defect's charge goes from +2 to 0, then −1, then −2. (+2/0) lies 2.41 eV above the valence-band top and 2.77 eV below the conduction-band bottom. It takes more than one electron at once (negative U), and there the charge +1 lies 0.27 eV higher. (0/−1) lies 4.58 eV above the valence-band top and 0.60 eV below the conduction-band bottom. (−1/−2) lies 4.69 eV above the valence-band top and 0.50 eV below the conduction-band bottom.", "Counting from the valence-band top, the study from r²SCAN's energies, in the same gap, has (+2/0) at 2.30 eV; (0/−1) at 4.59 eV; (−1/−2) at 4.76 eV.", "At a charge of +2, its 2 nearest Sn (at first 1.98 Å away) move about 0.35 Å outwards. At a charge of 0, its 2 nearest Sn (at first 1.98 Å away) move about 0.2 Å inwards. At a charge of −1, with one unpaired electron and 56% of the atoms' spin on two Sn, its 2 nearest Sn (at first 1.98 Å away) move about 0.15 Å inwards. At a charge of −2, its 2 nearest Sn (at first 1.98 Å away) move by up to 0.3 Å inwards.", "At a charge of +1, HSE06 leaves a force of 0.9 eV/Å, net of any in the perfect cell, on an atom of a localised state that misses being stable by 0.27 eV, so that state might gain up to some tenths of an eV by relaxing.", "The charge −1 is stable by only 0.06 eV, which is within this method's error, so it may not be stable at all. In the study in r²SCAN, the last electron at a charge of −2 is bound hardly more deeply, if at all, than one that traps itself in the perfect crystal, which gains 0.40 eV with its self-interaction avoided. So it may belong or pass to the host, and that charge may not be stable. HSE06 often makes so wide a gap too narrow, by a few tenths of an eV or, in the widest, by over 2 eV, so levels may lie further from one edge or both than is given, and one just inside the true gap may be missed."]}, "run_times": {"this_property": ["Our DFT code, r²SCAN single point (64 atoms, 12 k-points): 13 s on 16 vCPUs (Intel Xeon).", "Our DFT code, HSE06 single point (64 atoms, 8 k-points): 2.7 min on 32 vCPUs (Intel Xeon).", "Our DFT code, r²SCAN single point with band energies (64 atoms, 45 k-points, bands at 4 k-points): 51 s on 16 vCPUs (Intel Xeon).", "Our DFT code, r²SCAN DFPT Γ-point phonons, permittivity and Born charges with their ground state (64 atoms, 12 k-points, further k-points of its own for the field's response): 6.8 min on 16 vCPUs (AMD EPYC).", "pydefect, finite-size charge corrections, 20 runs: 2 to 4 s each on 4 vCPUs, summing to 56 s.", "Its runs, timed or not, include those on the perfect crystal, and the semilocal search for the defect's structures."]}}